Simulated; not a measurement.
{"formula": "CdPb2O2At2", "space_group": "C2/m", "property": "effective masses", "method": {"name": "r²SCAN+rVV10 without spin–orbit coupling or phonons, as the bare bands' conductivity masses, averaged over each edge's carriers at 300 K", "program": "The DFT code and BoltzTraP2 26.3.1", "known_error": "Without spin–orbit coupling, masses in compounds of Tl, Pb, Bi, Po or At can be far off, and in our tests on two lead chalcogenides were about four times the measured ones or more."}, "notes": ["The layers lie in the ab plane.", "A carrier's mass is the harmonic mean over directions.", "The distance to the next band is the least at one k-point, among the states within 0.1 eV of the edge.", "Spin–orbit coupling on its heavy atoms can change the masses markedly.", "Coordinates of k are in the reciprocal axes of the conventional cell.", "The remaining notes are on the crystal's structure and ground state.", "Nearly all the compounds of At from which the hull is built are copies of like elements' compounds, so a missing competing phase is likelier than usual.", "Spin–orbit coupling, left out unless a result names it, is strong in At. In our r²SCAN tests it raised four astatides' formation energies by 0.2 eV per At atom, lowered KAtF₄'s by as much, and narrowed the astatides' gaps by up to 0.9 eV.", "The gap of an oxide of Zn, Cd, In or tetravalent Sn in r²SCAN+rVV10 is often half the real one.", "With spin–orbit coupling a gap in r²SCAN+rVV10 is usually too narrow, so it needn't be nearer the real one than the gap without."], "values": {"electron_mass_mₑ": 0.45, "electron_masses_by_direction_mₑ": {"along b": 0.29, "at 12° from a": 0.4, "at 12° from the normal to the ab plane": 1.3}, "electron_mass_within_layers_mₑ": 0.34, "electron_density_of_states_mass_mₑ": 0.88, "effective_density_of_conduction_states_at_300_K_per_cm3": 2.1e+19, "conduction_bottom_at": "near k = (1, 0, −0.4)", "distance_to_the_next_conduction_band_eV": 0.47, "hole_mass_mₑ": 0.63, "hole_masses_by_direction_mₑ": {"along b": 0.25, "at 12° from the normal to the ab plane": 1.7, "at 12° from a": 7.0}, "hole_mass_within_layers_mₑ": 0.48, "hole_density_of_states_mass_mₑ": 1.5, "effective_density_of_valence_states_at_300_K_per_cm3": 4.6e+19, "valence_top_at": "zone-boundary point k = (1, 0, 0)", "distance_to_the_next_valence_band_eV": 0.12}, "structure": {"cell": {"a": 12.588, "b": 4.073, "c": 8.519, "beta": 121.94}, "sites": [["Cd", "2a", 0, 0, 0], ["Pb", "4i", 0.1967, 0, 0.795], ["O", "4i", 0.1909, 0, 0.0588], ["At", "4i", 0.4285, 0, 0.6766]], "relaxed_in": "r²SCAN+rVV10", "starting_structure": "a guess, made by putting other elements into another crystal's structure, with its cell estimated from like compounds, by learned potentials and a fit to DFT's volumes"}, "ground_state": {"method": "r²SCAN+rVV10", "program": "dft", "energy_above_hull_meV_per_atom": 2, "magnetic_order": "none"}, "run_times": {"this_property": ["r²SCAN+rVV10 single point with band energies, 2 runs (7 atoms, 60 k-points): 23 s (bands at 2 k-points) and 47 s (bands at 85 k-points) on 4 vCPUs (Intel Xeon).", "r²SCAN+rVV10 single point with band energies, 4 runs (7 atoms, 60 k-points): from 19 s (bands at 257 k-points) to 28 s (bands at 320 k-points) on 16 vCPUs (Intel Xeon), summing to 1.7 min.", "BoltzTraP2, band interpolation and Boltzmann transport (7 atoms, 5 bands, 598 irreducible k-points): 3 s on 4 vCPUs (AMD EPYC).", "Together these used 32 vCPU-minutes."]}}